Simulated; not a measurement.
{"formula": "KBe2F5", "space_group": "C2", "property": "relaxed structure and formation energy", "method": {"name": "r²SCAN", "program": "dft", "known_error": "On oxides and halides in our tests, it missed measured formation enthalpies by 0.07 eV per atom and volumes by 1% on average. Its competing phases and elements may have used any of our builds. Put on one zero, their energies agreed within 0.13 meV per atom in nine of ten, but about one magnetic run in fifty ended in another state."}, "notes": ["A learned potential took the relaxation's first steps, and DFT finished it. No distortion of lower symmetry was looked for, except any that an order of spins or orbitals brings, so the crystal may be unstable against one.", "The hull is built from a list of measured and predicted phases of these elements, in the same method. Most of those were relaxed by a learned potential and then loosely by DFT, which in a few left the potential's cell as it was.", "A label such as F1 counts that element's sites, in the structure's order.", "The formation energy is relative to bcc K, hcp Be and F₂ molecules.", "The gap of a halide in r²SCAN is typically 25 to 35% too narrow, by our tests."], "structure": {"cell": {"a": 8.025, "b": 4.394, "c": 5.893, "beta": 95.03}, "sites": [["K", "2a", 0, 0, 0], ["Be", "4c", 0.1655, 0.5732, 0.5943], ["F", "2b", 0, 0.7405, 0.5], ["F", "4c", 0.1612, 0.4733, 0.8347], ["F", "4c", 0.1891, 0.3076, 0.4234]], "relaxed_in": "r²SCAN", "before_relaxation": {"source": "a calculated one from the Alexandria database", "space_group": "C2", "cell": {"a": 8.157, "b": 4.519, "c": 6.023, "beta": 94.46}, "sites": [["K", "2a", 0, 0, 0], ["Be", "4c", 0.1656, 0.5514, 0.5948], ["F", "2b", 0, 0.7072, 0.5], ["F", "4c", 0.1633, 0.4697, 0.836], ["F", "4c", 0.1906, 0.2798, 0.436]]}}, "values": {"formation_energy_eV_per_atom": -3.43, "energy_above_hull_meV_per_atom": 0, "cohesive_energy_eV_per_atom": 5.04, "band_gap_eV": 8.35, "gap_is_direct": true, "least_direct_gap_eV": 8.35, "density_g_per_cm3": 2.44, "volume_Å3_per_atom": 12.94, "magnetic_order": "none", "dimensions_of_bonding": 3, "is_polar": true, "nearest_neighbours_Å": {"Be–F": 1.49, "K–F": 2.68}, "neighbours": {"K": "10 F at 2.68 to 3.16 Å [2 more F at 3.78 Å]", "Be": "4 F at 1.49 to 1.58 Å [BeF₄ tetrahedron, angles 105 to 114°]", "F1": "2 Be at 1.58 Å (124° apart) and 2 K at 3.16 Å", "F2": "1 Be at 1.49 Å and 3 K (1 at 2.68, 1 at 2.81 and 1 at 2.86 Å)", "F3": "2 Be at 1.56 and 1.57 Å (132° apart) and 1 K at 3.11 Å"}, "shortest_distances_of_other_pairs_Å": {"Be–Be": 2.79, "K–Be": 3.4}, "lowest_mixture_of_other_formulas": [{"formula": "KBeF3", "space_group": "P2_12_12_1", "share_of_atoms": 0.625, "formation_energy_eV_per_atom": -3.383, "structure_is_from": "the Materials Project"}, {"formula": "BeF2", "space_group": "P3_121", "share_of_atoms": 0.375, "formation_energy_eV_per_atom": -3.503, "structure_is_from": "the Materials Project"}], "energy_above_that_mixture_meV_per_atom": -2}, "notes_on_the_results": {"notes": ["Through its 4 F, Be shares corners with 3 Be (Be–F–Be 124 to 132°). That count leaves out K.", "No other structure of this formula was found to lie lower.", "No moments survive from a start with parallel spins.", "The band gap is direct, at Γ. The valence bands are as high at a point near k = (0.31, 0, 0.11), to within 0.01 eV. Here k is in the reciprocal axes of the conventional cell."]}, "run_times": {"relaxation_and_ground_state": ["The learned potential PET-MAD, first guess at the structure, which DFT may not use (8 atoms): 18 s on 4 vCPUs (Intel Xeon).", "r²SCAN single point, 2 runs (8 atoms): 11 s (96 k-points, spin-polarised) and 18 s (400 k-points) on 4 vCPUs (AMD EPYC).", "r²SCAN relaxation (8 atoms, 96 k-points, 6 steps): 12 s on 4 vCPUs (AMD EPYC).", "r²SCAN single point with band energies, 2 runs (8 atoms, 96 k-points): 8 s (bands at 24 k-points) and 14 s (bands at 164 k-points) on 4 vCPUs (AMD EPYC).", "Together these used 5.4 vCPU-minutes."]}}